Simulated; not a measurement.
{"formula": "LiMn(PO4)(OH)", "space_group": "P-1", "property": "magnetic ground state among collinear orders", "method": {"name": "r²SCAN+U (U = 1.7 eV on Mn)", "program": "dft", "known_error": "On oxides and halides with a U in our tests, it told rightly whether a magnet has a net moment or is an antiferromagnet in 158 of 184, missed measured ordered moments by 0.3 μB on average, and gave an order to 10 of 11 that really have none. Its competing phases and elements may have used any of our builds. Put on one zero, their energies agreed within 0.13 meV per atom in nine of ten, but about one magnetic run in fifty ended in another state."}, "notes": ["The moments are spins alone, and a site's is that within a sphere whose radius is about 0.4 of its atom's shortest bond.", "A label such as Mn1 counts that element's sites, in the structure's order.", "In our tests on oxides, the gap in r²SCAN with a U missed measured ones by 0.5 eV on average, and was about as often too wide as too narrow."], "caution": "Some of these results are doubtful; see the notes after them.", "structure": {"cell": {"a": 5.116, "b": 5.469, "c": 7.145, "alpha": 106.31, "beta": 108.09, "gamma": 101.35}, "sites": [["Li", "2i", 0.2496, 0.6146, 0.1771], ["Mn", "1a", 0, 0, 0], ["Mn", "1b", 0, 0, 0.5], ["H", "2i", 0.3583, 0.0808, 0.3468], ["P", "2i", 0.3284, 0.6247, 0.7652], ["O", "2i", 0.1219, 0.6407, 0.8805], ["O", "2i", 0.1553, 0.9613, 0.2768], ["O", "2i", 0.2847, 0.7674, 0.6087], ["O", "2i", 0.3148, 0.3287, 0.6614], ["O", "2i", 0.3561, 0.2528, 0.0658]], "relaxed_in": "r²SCAN+U (U = 1.7 eV on Mn)", "starting_structure": "a calculated one from the Materials Project"}, "values": {"magnetic_order": "antiferromagnetic", "kind_of_order_is_decided_in_this_method": true, "net_moment_μB_per_formula_unit": 0.0, "site_moments_μB": {"Mn1": [3.33, -3.33], "Mn2": [3.4, -3.4], "O1": [0.04, -0.04]}, "list_of_orders": [{"order": "the ground state's order (spins opposed in none of the Mn1–Mn2 pairs at 3.57 Å, all of the Mn1–Mn1 pairs at 5.12 Å and all at 5.47 Å)", "energy_meV_per_magnetic_atom": -3.0}, {"order": "parallel spins", "energy_meV_per_magnetic_atom": 0}, {"order": "spins opposed in none of the Mn1–Mn2 pairs at 3.57 Å, none of the Mn1–Mn1 pairs at 5.12 Å and all at 5.47 Å", "energy_meV_per_magnetic_atom": 2.2}, {"order": "spins opposed in all of the Mn1–Mn2 pairs at 3.57 Å, none of the Mn1–Mn1 pairs at 5.12 Å and all at 5.47 Å", "energy_meV_per_magnetic_atom": 11.6}]}, "ground_state": {"method": "r²SCAN+U", "program": "dft", "energy_above_hull_meV_per_atom": 0}, "notes_on_the_results": {"notes": ["By their coarse meshes of k-points, the list's energies can be several meV off.", "Spins are parallel out to 3.57 Å, and opposed in all of the Mn1–Mn1 pairs at 5.12 Å and in all of the Mn2–Mn2 pairs at 5.12 Å. The spins form alternating (1 −1 0) layers, 4.1 Å apart.", "This is the lowest state found from 12 collinear starts. The list's distances and energies, per Mn, are from rougher runs with fewer k-points, on the structure relaxed from parallel spins. With the full k-points, and relaxed only where that promised a gain, this state lies 3.0 meV per Mn below parallel spins. Relaxing this order promised next to no gain, so its structure is the one to which the parallel start relaxed. The list leaves out further states, from +2.6 up.", "The electrons with a U may settle in several states, and this is the lowest that a search found in this cell."]}}